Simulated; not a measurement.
{"formula": "SrSn2P2", "space_group": "R-3m", "property": "Bader charges", "method": {"name": "r²SCAN+rVV10, with Bader's analysis of the density", "program": "our DFT code", "known_error": "In our tests on over 100 crystals, our DFT code's and VASP's mean charges of an element differed by 0.01 e in the median, and by about 0.3 e at most, in perchlorates, where our DFT code's match a calculation with all the electrons."}, "notes": ["A Bader charge is not an oxidation state: in a salt it's usually smaller, and in an alloy it also counts how the atoms share the space.", "Our own script averages the atoms' charges, and gives any maximum of the density on a bond between two like atoms of a non-metal or metalloid to those atoms.", "Electrons between the atoms, as in an electride, count as an atom's unless the density has a maximum there.", "The values leave out spin–orbit coupling."], "caution": "The crystal's structure or ground state is in some doubt; see the notes after the results.", "values": {"mean_charges_e": {"Sr": 1.41, "Sn": 0.62, "P": -1.33}, "mean_basin_volumes_Å3": {"Sr": 19.1, "Sn": 24.6, "P": 30.2}}, "structure": {"cell": {"a": 4.112, "c": 26.363}, "sites": [["Sr", "3a", 0, 0, 0], ["Sn", "6c", 0, 0, 0.2104], ["P", "6c", 0, 0, 0.4069]], "relaxed_in": "r²SCAN+rVV10", "starting_structure": "a calculated one, made by putting other elements into a structure from the Materials Project or the Crystallography Open Database and relaxing it with the learned potential PET-OMat"}, "ground_state": {"method": "r²SCAN+rVV10", "program": "our DFT code", "energy_above_hull_meV_per_atom": 0, "magnetic_order": "none"}, "notes_on_the_results": {"notes": ["The remaining notes are on the crystal's structure and ground state.", "The ground state's bands, in r²SCAN+rVV10, touch or overlap only slightly, and that functional can close a real gap."]}, "run_times": {"this_property": ["Our DFT code, r²SCAN+rVV10 single point with Bader charges (5 atoms, 722 k-points): 12 s on 4 vCPUs (AMD EPYC)."]}}